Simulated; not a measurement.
{"formula": "RbCr2Se4", "space_group": "C2/m", "property": "band gap", "method": {"name": "HSE06, without phonons or spin–orbit coupling", "program": "dft", "known_error": "In our tests HSE06 left no gap in two magnets that are measured to have one of about 1 eV or more."}, "notes": ["The calculation keeps the crystal's symmetry, so it could miss a gap that needs orbitals or charges to order, or atoms to pair.", "The remaining notes are on the crystal's structure and ground state.", "Without a U, r²SCAN+rVV10 can turn an insulating sulfide or selenide with moments into a metal, as r²SCAN did GaV₄S₈ in our tests, though most such metals had no gap in HSE06 either.", "r²SCAN+rVV10 can give a metal moments that are too large, or that the real one lacks, and can choose the wrong order."], "caution": "The crystal's structure or ground state is in some doubt; see the notes after the results.", "values": {"band_gap_eV": 0.0}, "structure": {"cell": {"a": 17.399, "b": 3.64, "c": 6.101, "beta": 108.45}, "sites": [["Rb", "2a", 0, 0, 0], ["Cr", "4i", 0.2509, 0, 0.258], ["Se", "4i", 0.1607, 0, 0.5076], ["Se", "4i", 0.3348, 0, 0.9906]], "relaxed_in": "r²SCAN+rVV10", "starting_structure": "a calculated one from the Alexandria database"}, "ground_state": {"method": "r²SCAN+rVV10", "program": "dft", "energy_above_hull_meV_per_atom": 34, "band_gap_eV": 0.0, "magnetic_order": "ferromagnetic", "kind_of_order_is_decided_in_this_method": false}, "notes_on_the_results": {"notes": ["Neither spin has a gap at the Fermi level in HSE06.", "The remaining notes are on the crystal's structure and ground state.", "The magnetic order is undecided, since the lowest states are too close to rank with confidence."]}, "run_times": {"this_property": ["HSE06 single point with band energies, 2 runs (7 atoms, 135 k-points, bands at 9 k-points, spin-polarised): 83 s to 1.9 min each on 16 vCPUs (Intel Xeon).", "PBEsol+U single point, 6 runs (7 atoms, 15 k-points, spin-polarised): 5 to 12 s each on 4 vCPUs (Intel Xeon), summing to 51 s.", "PBEsol+U search for the lowest filling of the orbitals (7 atoms, 15 k-points, spin-polarised, light settings): 7 s on 4 vCPUs (Intel Xeon).", "Together these used 56 vCPU-minutes."]}}